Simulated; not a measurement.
{"formula": "HfZrO4", "space_group": "P2_1", "property": "relaxed structure and formation energy", "method": {"name": "r²SCAN", "program": "dft", "known_error": "On oxides and halides in our tests, it missed measured formation enthalpies by 0.07 eV per atom and volumes by 1% on average. Its competing phases and elements may have used one too. Put on one zero, their energies agreed within 0.13 meV per atom in nine of ten, but about one magnetic run in fifty ended in another state."}, "notes": ["A learned potential took the relaxation's first steps, and DFT finished it. No distortion of lower symmetry was looked for, except any that an order of spins or orbitals brings, so the crystal may be unstable against one.", "The values with spin–orbit coupling rest on a further run, with no atom moved. All the others leave it out.", "The hull is built from a list of measured and predicted phases of these elements, in the same method. Most of those were relaxed by a learned potential and then loosely by DFT, which in a few left the potential's cell as it was.", "In our tests the cohesive energies of 22 transition metals missed by 0.4 eV per atom on average, and a compound carries its elements' errors in proportion.", "A label such as O1 counts that element's sites, in the structure's order.", "The formation energy is relative to hcp Hf, ω-Zr (lower in r²SCAN than its usual form) and O₂ molecules.", "The gap in r²SCAN is typically 20 to 30% too narrow, by our tests."], "structure": {"cell": {"a": 5.051, "b": 5.078, "c": 5.267, "beta": 90.03}, "sites": [["Hf", "2a", 0.2324, 0, 0.032], ["Zr", "2a", 0.2341, 0.5011, 0.4687], ["O", "2a", 0.0367, 0.2498, 0.7327], ["O", "2a", 0.0386, 0.7501, 0.7709], ["O", "2a", 0.428, 0.1387, 0.3662], ["O", "2a", 0.4338, 0.6433, 0.133]], "relaxed_in": "r²SCAN", "before_relaxation": {"source": "an ordered model of a disordered alloy, made by putting other elements into a structure from the Materials Project or the Crystallography Open Database and relaxing it with the learned potential PET-OMat", "space_group": "P2_1", "cell": {"a": 5.072, "b": 5.109, "c": 5.289, "beta": 90.02}, "sites": [["Hf", "2a", 0.2324, 0, 0.033], ["Zr", "2a", 0.2344, 0.5012, 0.468], ["O", "2a", 0.0353, 0.2505, 0.7327], ["O", "2a", 0.0379, 0.7508, 0.772], ["O", "2a", 0.4299, 0.1425, 0.3643], ["O", "2a", 0.4371, 0.648, 0.1342]]}}, "values": {"formation_energy_eV_per_atom": -3.753, "energy_above_hull_meV_per_atom": 19, "cohesive_energy_eV_per_atom": 7.66, "band_gap_eV": 4.59, "gap_is_direct": false, "least_direct_gap_eV": 4.71, "density_g_per_cm3": 8.2, "volume_Å3_per_atom": 11.26, "magnetic_order": "none", "formation_energy_with_spin_orbit_eV_per_atom": -3.75, "band_gap_with_spin_orbit_eV": 4.56, "least_direct_gap_with_spin_orbit_eV": 4.7, "dimensions_of_bonding": 3, "is_polar": true, "nearest_neighbours_Å": {"Hf–O": 2.03, "Zr–O": 2.04}, "neighbours": {"Hf": "7 O at 2.03 to 2.25 Å", "Zr": "7 O at 2.04 to 2.26 Å", "O1": "2 Zr at 2.13 and 2.14 Å and 2 Hf at 2.24 and 2.25 Å", "O2": "2 Hf at 2.11 and 2.14 Å and 2 Zr at 2.26 Å", "O3": "2 Zr at 2.04 and 2.15 Å and 1 Hf at 2.14 Å", "O4": "2 Hf at 2.03 and 2.14 Å and 1 Zr at 2.16 Å"}, "shortest_distances_of_other_pairs_Å": {"Hf–Zr": 3.42, "Hf–Hf": 3.47, "Zr–Zr": 3.49}, "lowest_mixture_of_other_formulas": [{"formula": "HfO2", "space_group": "P2_1/c", "share_of_atoms": 0.5, "formation_energy_eV_per_atom": -3.802, "structure_is_from": "the Materials Project"}, {"formula": "ZrO2", "space_group": "P2_1/c", "share_of_atoms": 0.5, "formation_energy_eV_per_atom": -3.742, "structure_is_from": "the Materials Project"}], "energy_above_that_mixture_meV_per_atom": 19}, "notes_on_the_results": {"notes": ["Through its 7 O, Hf shares edges with 2 Hf and 4 Zr, and corners with 2 Hf and 4 Zr. Through its 7 O, Zr shares edges with 4 Hf and 2 Zr, and corners with 4 Hf and 2 Zr.", "Another structure of this formula, one from the Materials Project in space group I4_1md, lies 19 meV per atom above the crystal.", "No moments survive from a start with parallel spins.", "The band gap is indirect, from Γ to a point near k = (0.44, 0.35, 0.28). The least direct gap lies at a point near k = (0.49, 0, −0.07). Here k is in the reciprocal axes of the conventional cell."]}, "run_times": {"relaxation_and_ground_state": ["The learned potential PET-MAD, first guess at the structure, which DFT may not use (12 atoms): 16 s on 4 vCPUs (Intel Xeon).", "r²SCAN single point, 3 runs (12 atoms): from 8 s (48 k-points) to 15 s (280 k-points) on 4 vCPUs, summing to 36 s.", "r²SCAN relaxation (12 atoms, 90 k-points, 5 steps): 7 s on 16 vCPUs (AMD EPYC).", "r²SCAN single point with band energies (12 atoms, 90 k-points, bands at 134 k-points): 7 s on 16 vCPUs (AMD EPYC).", "r²SCAN single point with band energies, 2 runs (12 atoms, 90 k-points): 10 s (bands at 10 k-points) and 15 s (bands at 25 k-points) on 4 vCPUs.", "r²SCAN+SOC single point with band energies (12 atoms, 48 k-points, bands at 15 k-points): 46 s on 4 vCPUs (Intel Xeon 6975P-C).", "Together these used 12 vCPU-minutes."]}}